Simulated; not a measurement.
{"formula": "V6O13", "space_group": "C2/m", "property": "relaxed structure and ground state", "method": {"name": "LDA", "program": "dft", "in_general": "The crystal is relaxed with density functional theory in a plane-wave PAW code, using LDA, the local density approximation, with spin. DFT starts from a learned potential's guess (PET-MAD or PET-OMat) where that lies near the starting structure, and from the starting structure too where the guess goes far. A few collinear magnetic orders are tried wherever a moment survives, and the relaxation keeps the starting symmetry unless such an order lowers it. All this is at 0 K, for perfectly ordered crystals, without zero-point energy, spin–orbit coupling, a Hubbard U or long-range dispersion forces.", "caveats": ["The ground state's runs didn't search the filling of the open d or f shell, so a state of lower energy, perhaps with a gap, may have been missed.", "Its PAW files were made for PBE, and in tests two programs' LDA formation energies typically differed by 0.01 eV per atom, and by 0.02 in oxides."]}, "values": {"volume_Å3_per_atom": 10.81, "density_g_per_cm3": 4.15, "formation_energy_eV_per_atom": -2.674, "band_gap_eV": 0.0, "magnetic_order": "antiferromagnetic", "net_spin_moment_μB_per_formula_unit": 0.0, "largest_atomic_spin_moment_μB": 0.18}, "structure": {"cell": {"a": 11.715, "b": 3.61, "c": 9.891, "beta": 100.88}, "sites": [["V", "4i", 0.0893, 0, 0.6343], ["V", "4i", 0.1469, 0, -0.0035], ["V", "4i", 0.2107, 0, 0.3636], ["O", "2a", 0, 0, 0], ["O", "4i", 0.065, 0, 0.4059], ["O", "4i", 0.1149, 0, 0.8051], ["O", "4i", 0.178, 0, 0.1959], ["O", "4i", 0.2561, 0, 0.5951], ["O", "4i", 0.3211, 0, 0.9989], ["O", "4i", 0.3823, 0, 0.3883]], "relaxed_in": "LDA", "starting_structure": "a measured one from the Crystallography Open Database", "before_relaxation": {"space_group": "C2/m", "cell": {"a": 11.922, "b": 3.68, "c": 10.138, "beta": 100.87}, "sites": [["V", "4i", 0.0874, 0, 0.6369], ["V", "4i", 0.1482, 0, 0.0004], ["V", "4i", 0.2132, 0, 0.3651], ["O", "2a", 0, 0, 0], ["O", "4i", 0.0626, 0, 0.4086], ["O", "4i", 0.114, 0, 0.8031], ["O", "4i", 0.1782, 0, 0.2006], ["O", "4i", 0.251, 0, 0.5923], ["O", "4i", 0.3212, 0, 0.9948], ["O", "4i", 0.3819, 0, 0.3878]]}}, "measured": ["Measured at an unlisted temperature: a = 11.922 Å, b = 3.680 Å, c = 10.138 Å and β = 100.87° (Dernier, Materials Research Bulletin 9, 955, 1974; COD 1542187). The relaxed volume is 6.0% smaller. In the measured cell, the relaxed fractional coordinates put every atom within 0.07 Å of its measured place."], "notes_on_the_results": {"notes": ["Relaxed V₆O₁₃: space group C2/m, 19 atoms in the primitive cell, 10.81 Å³ per atom, 4.15 g/cm³", "Neighbours: V1 has 6 O at 1.66 to 2.22 Å [VO₆ octahedron, uneven bonds, angles 76 to 102°]. V2 has 6 O at 1.73 to 2.04 Å [VO₆ octahedron, uneven bonds, angles 79 to 101°]. V3 has 6 O (1 at 1.63, 4 at 1.83 to 1.98 and 1 at 2.25 Å) [VO₆ octahedron, uneven bonds, angles 77 to 103°]. O1 has 2 V at 1.73 Å (180° apart). O2 has 3 V (1 at 1.78, 1 at 1.83 and 1 at 2.22 Å, the nearest two 154° apart). O3 and O4 have 2 V (1 at 1.63 to 1.66 and 1 at 1.86 to 1.94 Å) (177 to 179° apart). O5 has 4 V (2 at 1.88, 1 at 2.06 and 1 at 2.25 Å). O6 and O7 have 3 V at 1.84 to 2.04 Å. The shortest V–V distance is 2.95 Å.", "Formation energy: −2.674 eV per atom, from bcc V (space group Im-3m) and O₂ molecules.", "Magnetism: undecided, since the lowest states are too close to rank with confidence. One has a net moment of 0.9 μB per formula unit, and the results here are for another, which is antiferromagnetic, with no net moment. Spins are parallel out to 2.95 Å, and opposed in all of the V1–V1 pairs at 3.06 Å and in all of the V3–V3 pairs at 3.23 Å. The spins form alternating (001) layers, 2.6 to 7.1 Å apart. The pairs that O bridges at over 140° are V–O–V at 3.52 Å (154°) and 3.61 Å (149 to 153°), all parallel. The moments within atomic spheres, whose radii are about 0.4 of each atom's shortest bond and so grow with it, are V1 ±0.11, V3 ±0.18 μB.", "This is the lowest state found from 13 collinear starts. On the structure relaxed from parallel spins, rougher runs with fewer k-points give the states these energies in meV per magnetic atom, by the share of V3–V3 pairs that are opposed: this order (all at 3.23 Å, none at 3.60 Å, all at 6.05 Å and all at 7.65 Å), −1.4; none at 3.23 Å, none at 3.60 Å, none at 6.05 Å and all at 7.65 Å, −0.9; parallel, 0; all at 3.23 Å, none at 3.60 Å, none at 6.05 Å and none at 7.65 Å, +1.0; half at 3.23 Å, all at 3.60 Å, all at 6.05 Å and half at 7.65 Å, +1.6. With each relaxed and with the full k-points, this state lies 1.3 meV per magnetic atom below parallel spins. The list leaves out further states, from +1.1 up. The atoms that count as magnetic here are 2/3 of the V.", "Band gap (LDA): none, so it is a metal. The density of states at the Fermi level, averaged over about 0.1 eV, is 0.45 per eV per atom."]}, "run_times": {"this_calculation": ["LDA single point, 11 runs (19 atoms): from 9 s (108 k-points, light settings) to 25 s (120 k-points, spin-polarised, light settings) on 4 vCPUs (AMD EPYC), summing to 3.4 min.", "LDA single point, 10 runs: from 7 s (19 atoms, 128 k-points, spin-polarised, light settings) to 24 s (19 atoms, 540 k-points, spin-polarised) on 16 vCPUs (AMD EPYC), summing to 2.2 min.", "LDA relaxation, 4 runs (19 atoms): from 8 s (200 k-points, 6 steps) to 73 s (540 k-points, spin-polarised, 5 steps) on 16 vCPUs (AMD EPYC), summing to 2.2 min.", "LDA single point with band energies (19 atoms, 540 k-points, bands at 314 k-points, spin-polarised): 68 s on 16 vCPUs (AMD EPYC).", "Together these used 1.7 vCPU-hours."]}}